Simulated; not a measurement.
{"reaction": "IrCl4 → IrCl3 + Cl", "what": "Loss of Cl from iridium tetrachloride as a radical, in the gas", "about": "Each species is calculated as one uncharged molecule in vacuum, in its lowest form found, whatever its form in a real solid, liquid or vapour. Molecules are chosen to fill series, and some have never been made.", "series": ["Loss of Cl from MCl4 as a radical, in the gas", "Loss of X from IrX4 as a radical, in the gas", "Loss of Cl from IrClₙ as a radical, in the gas"], "method": {"program": "The DFT code, in Gaussian basis sets, with all electrons and scalar relativity (X2C).", "structures": "Shapes, conformers and spins were searched with the learned potential OrbMol-v2. The lowest few of each spin were then relaxed in PBE0-D3(BJ), which also gave the harmonic vibrations. That used x2c-TZVPPall on C and H, and the energies' basis on other atoms.", "energies": "Single points on those structures, each with a search for lower electronic states, in x2c-TZVPPall (quadruple zeta from K on) with added diffuse functions, and with no counterpoise correction. Open shells are unrestricted, and so is a singlet where that lowers it. Each species has the spin that is lowest in ωB97M-V, which is the main method. ωB97M(2) is a double hybrid. Its second-order term can fail badly for a partly filled d shell, above all in the first row.", "CCSD(T)": "On restricted Hartree–Fock orbitals, in x2c-TZVPPall, plus MP2's change on going to x2c-QZVPPall with added diffuse functions. Hf to Hg instead have cc-pwCVTZ-PP and cc-pwCVQZ-PP, with core potentials. The valence is correlated, with any shells just under it, and the rest is frozen. It isn't extrapolated to a complete basis. Where CCSD(T)'s reference wasn't Hartree–Fock's lowest determinant, both runs of MP2 kept that reference, by maximum overlap. ", "thermal_terms": "An ideal gas at 1 bar, of rigid rotors with PBE0-D3(BJ)'s unscaled harmonic vibrations. The entropy of modes under about 100 cm⁻¹ is damped by Grimme's formula. Only one conformer counts, so entropies and free energies of floppy molecules are rough. All the methods share these terms, and the spin–orbit shift.", "charges_and_bond_orders": "Intrinsic charges and spin populations come from the DFT code's own form of intrinsic atomic orbitals, and bond orders are Wiberg–Mayer indices in similar orbitals.", "spin_orbit_coupling": "Its shift is that of self-consistent two-component PBE0, in a triple-zeta basis with spin–orbit core potentials on heavy atoms. A light degenerate radical has its first-order lowering instead, and a free F, Cl or Br atom has its hydride's shift plus that lowering (an atom's from the DFT code's built-in PBE atom)."}, "check_against_measurements": "This reaction counts as unchecked, as the check had too few cases like it. On 30 measured transition metals' bond enthalpies (nearly all to F, Cl or methyl, and none of them to Zr or Hf), ωB97M-V is off by a mean of 18 kJ/mol (4.8%), and passes the marks that were set beforehand.", "check_of_the_search": "Of 139 random reactions that were searched again, with 2.5 times the effort and other random starts, 0 of 263 species and 2 of 32 saddles came out over 4 kJ/mol lower. The largest fall in a barrier was 41 kJ/mol (13%). The reaction enthalpies moved by a mean of 0.1 kJ/mol (0.04%). That leaves out 1 whose repeat hadn't ended.", "doubts": ["Some of these results are doubtful; see the notes after them."], "products_less_reactants": {"enthalpy_at_298_K_kJ_per_mol": {"ωB97M-V": 212.7, "PBE0-D3(BJ)": 237.3, "r²SCAN-D4": 264.2, "ωB97M(2)": 220.3, "CCSD(T)": 212.9}, "agreement": "The 5 values agree on its sign. They span 51 kJ/mol, or 24% of ωB97M-V's.", "its_parts_kJ_per_mol": {"ωB97M-V electronic energy": 225.9, "spin–orbit shift": -11.2, "PBE0-D3(BJ) zero-point energy": -3.9, "heating to 298 K": 2.0}, "PBE0-D3(BJ)_entropy_at_298_K_J_per_mol_K": 140, "ωB97M-V_Gibbs_energy_at_1_bar_kJ_per_mol": {"298 K": 171, "500 K": 142, "700 K": 114}, "D3(BJ)_dispersion's_part_of_PBE0's_value_kJ_per_mol": 8.1}, "the_broken_bond_in_PBE0-D3(BJ)": {"ligand": "Cl", "distances_Å": {"Ir–Cl": 2.214}, "bond_order": 0.84, "relaxed_force_constant_N_per_m": 259, "ligand's_intrinsic_charge_e": -0.26, "ligand's_Bader_charge_e": -0.31, "electronic_energy_to_part_the_unrelaxed_fragments_kJ_per_mol": 288, "their_relaxation_afterwards_kJ_per_mol": {"the rest": -37, "the ligand": 0}}, "ceilings_on_the_rate": {"method": "A rough ceiling, as no path was searched: the equilibrium constant, times the rate at which the two products would rejoin if every collision of hard spheres 5 Å across did so, and at most kT/h. A barrier to rejoining, a change of spin or the need to line up makes the real rate lower, perhaps by powers of ten. It's the forward rate alone, in the high-pressure limit, so a small molecule at a reactor's pressure can be far slower, and a surface far faster. The rates aren't checked against measurements, and an error of 10 kJ/mol changes one 8-fold at 300 °C. The methods share their entropies, whose error can be tenfold too, and isn't in the spread.", "200 °C": {"log10_of_the_rate_per_s": {"ωB97M-V": -6.3, "PBE0-D3(BJ)": -9.0, "r²SCAN-D4": -12.0, "ωB97M(2)": -7.1, "CCSD(T)": -6.3}, "spread_across_methods_in_powers_of_ten": 5.7, "in_ωB97M-V": {"set_by": "the products' parting", "ΔH_kJ_per_mol": 213, "log10_of_the_prefactor_of_exp(−ΔH/RT)_per_s": 17.2}}, "300 °C": {"log10_of_the_rate_per_s": {"ωB97M-V": -2.2, "PBE0-D3(BJ)": -4.5, "r²SCAN-D4": -6.9, "ωB97M(2)": -2.9, "CCSD(T)": -2.3}, "spread_across_methods_in_powers_of_ten": 4.7, "in_ωB97M-V": {"set_by": "the products' parting", "ΔH_kJ_per_mol": 212, "log10_of_the_prefactor_of_exp(−ΔH/RT)_per_s": 17.1}}, "400 °C": {"log10_of_the_rate_per_s": {"ωB97M-V": 0.6, "PBE0-D3(BJ)": -1.3, "r²SCAN-D4": -3.4, "ωB97M(2)": 0.0, "CCSD(T)": 0.6}, "spread_across_methods_in_powers_of_ten": 4.0, "in_ωB97M-V": {"set_by": "the products' parting", "ΔH_kJ_per_mol": 212, "log10_of_the_prefactor_of_exp(−ΔH/RT)_per_s": 17.1}}}, "species": [{"species": "IrCl4", "name": "iridium tetrachloride", "formula": "Cl4Ir", "spin": "quartet", "⟨S²⟩_in_ωB97M-V": 3.766, "spins_tried": ["doublet", "quartet", "sextet"], "electronic_energies_of_other_low_spins_over_this_one_kJ_per_mol": {"doublet": {"ωB97M-V": 17.3, "PBE0-D3(BJ)": 28.3, "r²SCAN-D4": 38.6, "ωB97M(2)": 13.7}}, "starts_relaxed": {"by the learned potential": 42, "by DFT, until clearly higher": 16}, "in_PBE0-D3(BJ)": {"bonds_to_the_centre": [{"ligand": "Cl", "count": 4, "distances_Å": {"Ir–Cl": 2.214}, "bond_order": 0.84, "relaxed_force_constant_N_per_m": 259, "ligand's_intrinsic_charge_e": -0.26}], "angles_degrees": {"Cl–Ir–Cl": [90, 180]}, "centre's_charge_e": {"intrinsic": 1.04, "Bader": 1.25}, "centre's_intrinsic_spin_population": 1.87, "dipole_moment_D": 0.0, "highest_filled_level_eV": -8.72, "orbital_gap_eV": 2.99, "zero_point_energy_kJ_per_mol": 13.2, "entropy_at_298_K_J_per_mol_K": 379, "strongest_harmonic_infrared_bands_[cm⁻¹,km/mol]": [[122, 1], [158, 10], [400, 228]], "atoms_Å": "Ir 0.000 0.000 0.000; Cl -1.667 1.049 -1.012; Cl -0.226 1.333 1.754; Cl 1.679 -1.036 1.005; Cl 0.216 -1.343 -1.747"}}, {"species": "IrCl3", "name": "iridium trichloride", "formula": "Cl3Ir", "spin": "triplet", "⟨S²⟩_in_ωB97M-V": 2.015, "spins_tried": ["singlet", "triplet", "quintet"], "electronic_energies_of_other_low_spins_over_this_one_kJ_per_mol": {"singlet": {"ωB97M-V": 21.7, "PBE0-D3(BJ)": 20.7, "r²SCAN-D4": 18.8, "ωB97M(2)": 11.1}}, "starts_relaxed": {"by the learned potential": 54, "by DFT, until clearly higher": 15}, "in_PBE0-D3(BJ)": {"bonds_to_the_centre": [{"ligand": "Cl", "count": 3, "distances_Å": {"Ir–Cl": 2.174}, "bond_order": 0.97, "relaxed_force_constant_N_per_m": 315, "ligand's_intrinsic_charge_e": -0.2}], "angles_degrees": {"Cl–Ir–Cl": [103, 154]}, "centre's_charge_e": {"intrinsic": 0.77, "Bader": 0.97}, "centre's_intrinsic_spin_population": 1.38, "dipole_moment_D": 0.98, "highest_filled_level_eV": -7.67, "orbital_gap_eV": 3.01, "zero_point_energy_kJ_per_mol": 9.3, "entropy_at_298_K_J_per_mol_K": 354, "strongest_harmonic_infrared_bands_[cm⁻¹,km/mol]": [[408, 12], [418, 126]], "atoms_Å": "Ir 0.000 0.000 0.000; Cl -0.477 1.167 -1.771; Cl -1.819 0.128 1.182; Cl 2.036 -0.660 -0.375"}}, {"species": "Cl", "name": "chlorine atom", "formula": "Cl", "smiles": "[Cl]", "spin": "doublet", "⟨S²⟩_in_ωB97M-V": 0.752}], "notes_on_the_results": {"doubts": ["In ωB97M-V the doublet of IrCl4 is only 17 kJ/mol higher, which is too little to be sure of its spin.", "CCSD(T) is unsure for IrCl4, whose T1 diagnostic is 0.040.", "The DFT code warned of IrCl3 in CCSD(T) (reference not lowest), so that method's value is less sure."]}, "run_times": ["search over shapes, conformers and spins, with the learned potential OrbMol-v2, 2 runs (4 to 5 atoms): 30 to 35 s each on 4 vCPUs (AMD EPYC).", "PBE0-D3(BJ) relaxations and vibrations, in the DFT code, 3 runs (1 to 5 atoms): 5 to 6,781 s each on 4 vCPUs (AMD EPYC, Intel Xeon).", "single points in four functionals, with PBE0's charges and bond orders, in the DFT code, 5 runs (1 to 5 atoms): 7 to 244 s each on 4 vCPUs (AMD EPYC, Intel Xeon).", "PBE0 single points without and with spin–orbit coupling, in the DFT code, 3 runs (2 to 5 atoms): 3 to 78 s each on 4 vCPUs (AMD EPYC).", "CCSD(T) in a triple-zeta basis, and MP2 in a quadruple-zeta one, in the DFT code (5 atoms): 364 s on 16 vCPUs (AMD EPYC).", "CCSD(T) in a triple-zeta basis, and MP2 in a quadruple-zeta one, in the DFT code, 2 runs (4 atoms): 519 to 1,250 s each on 8 vCPUs (AMD EPYC, Intel Xeon).", "CCSD(T) in a triple-zeta basis, and MP2 in a quadruple-zeta one, in the DFT code (1 atoms): 4 s on 4 vCPUs (AMD EPYC).", "PBE0-D3(BJ) single points of the two unrelaxed fragments, in the DFT code (4 atoms): 29 s on 4 vCPUs (AMD EPYC)."]}